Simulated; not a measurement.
{"formula": "Sc5Zn2Ga5", "space_group": "Immm", "property": "electric field gradients and quadrupole couplings", "method": {"name": "r²SCAN", "program": "dft", "known_error": "In our tests on 74 crystals, 83 quadrupole couplings of various elements lay typically 10% from the measured ones, and within 25% four times in five, though small ones can be far off."}, "notes": ["The gradients are for atoms at rest. Vzz is the tensor's principal value of largest size. A coupling is the size of eQVzz/h, for the isotope's tabulated quadrupole moment Q (Stone, IAEA, INDC(NDS)-0833, 2021). A site's number counts its element's sites in the structure's order."], "caution": "Some of these results are doubtful; see the notes after them.", "values": {"sites": {"Sc1": {"Vzz_1e21_V_per_m2": 3.32, "asymmetry": 0.78, "isotope": "45Sc", "quadrupole_coupling_size_MHz": 17.7, "highest_NQR_line_MHz": 3.54}, "Sc2": {"Vzz_1e21_V_per_m2": -2.82, "asymmetry": 0.75, "isotope": "45Sc", "quadrupole_coupling_size_MHz": 15.0, "highest_NQR_line_MHz": 3.02}, "Zn": {"Vzz_1e21_V_per_m2": 2.79, "asymmetry": 0.27, "isotope": "67Zn", "quadrupole_coupling_size_MHz": 8.23, "highest_NQR_line_MHz": 2.43}, "Ga1": {"Vzz_1e21_V_per_m2": 4.17, "asymmetry": 0.69, "Vzz_axis": "along c (towards a neighbouring Ga)", "isotope": "69Ga", "quadrupole_coupling_size_MHz": 17.3, "highest_NQR_line_MHz": 9.29}, "Ga2": {"Vzz_1e21_V_per_m2": -10.6, "asymmetry": 0.06, "Vzz_axis": "along a", "isotope": "69Ga", "quadrupole_coupling_size_MHz": 43.9, "highest_NQR_line_MHz": 21.9}, "Ga3": {"Vzz_1e21_V_per_m2": 4.86, "asymmetry": 0.07, "Vzz_axis": "along c", "isotope": "69Ga", "quadrupole_coupling_size_MHz": 20.1, "highest_NQR_line_MHz": 10.0}}}, "structure": {"cell": {"a": 4.23, "b": 8.705, "c": 11.953}, "sites": [["Sc", "2a", 0, 0, 0], ["Sc", "8l", 0, 0.307, 0.1403], ["Zn", "4j", 0.5, 0, 0.1613], ["Ga", "2c", 0.5, 0.5, 0], ["Ga", "4h", 0, 0.2957, 0.5], ["Ga", "4i", 0, 0, 0.2679]], "relaxed_in": "r²SCAN", "starting_structure": "a calculated one from the Alexandria database"}, "ground_state": {"method": "r²SCAN", "program": "dft", "energy_above_hull_meV_per_atom": 58, "magnetic_order": "none"}, "notes_on_the_results": {"notes": ["By Löwdin's projections, Ga1's p orbital along the axis of Vzz holds 0.72 electrons, and the two across it 0.87 each on average; Ga2's p orbital along the axis of Vzz holds 1.08 electrons, and the two across it 0.90 each on average; Ga3's p orbital along the axis of Vzz holds 0.91 electrons, and the two across it 1.10 each on average. These counts move charge from anions to cations, so they compare only between sites with like neighbours, and to about 0.03 electron. In our tests an imbalance of under 0.2 electron followed the gradient poorly.", "At Sc1, Sc2 and Zn, a coarser mesh of k-points may change the gradient by up to a quarter, or by 0.04 × 10²¹ V/m² where it is small.", "The remaining notes are on the crystal's structure and ground state.", "The crystal's relaxation moved far from the starting structure.", "The crystal's relaxation began in space group C2/m with 12 atoms in the primitive cell, and ended within 0.03 Å of the higher symmetry of space group Immm."]}, "run_times": {"this_property": ["r²SCAN single point with electric field gradients, 2 runs (12 atoms): 16 s (432 k-points) and 25 s (864 k-points) on 16 vCPUs (AMD EPYC).", "r²SCAN single point (12 atoms, 432 k-points): 24 s on 16 vCPUs (AMD EPYC).", "Together these used 17 vCPU-minutes."]}}